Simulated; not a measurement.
{"formula": "Y3Au3Sb4", "space_group": "I-43d", "property": "point defect", "of": {"defect": "Au on Y's site"}, "method": {"name": "HSE06 supercell at one k-point, with the atoms held where r²SCAN left them after a search in PBEsol, and corrected for its size", "program": "VASP 6.6.1, with our DFT code for the band gap and the permittivities, our DFT code for the step to the valence-band top, and pydefect 0.10.1 for the correction", "known_error": "This sort of defect wasn't checked systematically, but donors' levels deeper than 0.1 eV were 0.3 eV from measured ones on average, and anion vacancies' 0.5 eV. Any check of this hybrid's levels against measurement, here or in the notes, used r²SCAN's step from the supercell's highest filled level to the valence-band top. None was repeated with the hybrid's own step, which is used here. That step is calculated in our DFT code, and is taken to be the same in VASP."}, "caution": "Some of these results are doubtful; see the notes after them.", "structure": {"cell": {"a": 9.908}, "sites": [["Y", "12a", 0.375, 0, 0.25], ["Au", "12b", 0.875, 0, 0.25], ["Sb", "16c", 0.0867, 0.0867, 0.0867]], "relaxed_in": "r²SCAN", "starting_structure": "a measured one from the Crystallography Open Database"}, "values": {"host_band_gap_eV": 0.97, "stable_charges": [0, -1, -2], "further_charges_may_be_stable": true, "transition_levels": [{"charges": "0/-1", "above_valence_band_eV": null, "below_conduction_band_eV": null}, {"charges": "-1/-2", "above_valence_band_eV": null, "below_conduction_band_eV": null}]}, "ground_state": {"method": "r²SCAN", "program": "our DFT code", "energy_above_hull_meV_per_atom": 0, "magnetic_order": "none"}, "notes_on_the_results": {"notes": ["Charges from 0 to −4 were calculated, in a supercell of 60 atoms whose images lie 9.9 Å apart. There, at one mean-value k-point, away from Γ, VASP relaxed 20 defect structures with PBEsol, and then, with r²SCAN, the best at each charge that the defect held. A relaxation stops, often at its first step in the second functional, once it is predicted to gain under 4 meV more in the first or 8 meV in the second, and that gain is counted. One that runs out of steps may have up to 50 meV left. The size correction (after Kumagai and Oba) uses a static permittivity of 31.", "VASP then ran HSE06 on three of the defect's structures and on the perfect cell, with the atoms held. Those are the states that were stable in r²SCAN or might become so, with any other spin that lay lowest in PBEsol but that neither of the two could hold, and the hybrid hasn't tested any other charge. The valence-band top is the perfect cell's highest level, moved by HSE06's own step from its k-point to the true top, and the gap of 1.0 eV is HSE06's by our DFT code. These values leave out spin–orbit coupling, which narrows the ground state's gap by 0.07 eV. The step from the perfect cell's highest filled level to the valence-band top is 0.14 eV, by two HSE06 runs in our DFT code on r²SCAN's structures: the perfect supercell at its one k-point, and the crystal's own cell on a k-mesh. Having only one k-point shifts that level, usually downwards through the exact exchange, and counting the step from it cancels that error.", "A carrier is widely spread in the hybrid. In so small a cell its exchange with itself and the size correction then make its level too deep, so that isn't settled. In our tests such acceptors came out 0.15 to 0.35 eV deeper than measured.", "As the Fermi level rises through the gap, the defect's charge goes from 0 to −1, then −2. (0/−1) isn't settled, and came out 0.19 eV above the valence-band top and 0.78 eV below the conduction-band bottom. (−1/−2) isn't settled, and came out 0.21 eV above the valence-band top and 0.76 eV below the conduction-band bottom. No positive state was found to be stable in the gap.", "Counting from the valence-band top, the study from r²SCAN's energies, in the same gap, has (0/−1) at 0.13 eV; (−1/−2) at 0.15 eV.", "At a charge of −2, it has 3 Sb at 2.56 to 3.57 Å, 2 Au at 2.90 Å and 2 Y at 2.97 Å, where Y had 4 Au at 3.03 Å and 8 Sb at 3.39 to 3.47 Å (of which 2 Au are now 3.81 to 5.35 Å away and 5 Sb are now 3.61 to 5.52 Å away), and lies 2.4 Å off the site. At a charge of −1, with one unpaired electron, it has 3 Sb at 2.56 to 3.52 Å, 2 Au at 2.92 Å and 2 Y at 2.99 Å, where Y had 4 Au at 3.03 Å and 8 Sb at 3.39 to 3.47 Å (of which 2 Au are now 3.71 to 5.22 Å away and 5 Sb are now 3.61 to 5.40 Å away), and lies 2.2 Å off the site. At a charge of 0, it has 3 Sb at 2.56 to 3.48 Å, 2 Au at 2.90 to 2.93 Å and 2 Y at 2.98 to 3.01 Å, where Y had 4 Au at 3.03 Å and 8 Sb at 3.39 to 3.47 Å (of which 2 Au are now 3.68 to 5.20 Å away and 5 Sb are now 3.60 to 5.38 Å away), and lies 2.2 Å off the site.", "At a charge of 0 and −1 a carrier has a wide orbital, which in so small a cell gains up to 0.09 eV too much by exchange with itself, so it may be bound that much less.", "Where Au has a partly filled d or f shell, its levels are less sure, since its structures and spins come from semilocal functionals, and a hybrid too can misplace such a shell. No run was made at a positive charge, since the search stops where PBEsol shows no level of the defect's own for more holes, so such a state isn't ruled out.", "Each charge's spin was chosen at a k-point that splits degenerate levels, and in PBEsol unless another came close there, so a higher one may be the true one. At a charge of −2, −1 and 0 it has moved so far that it is really an interstitial beside a vacancy. Only the nearest neighbours are listed, so longer bonds may be left out.", "The remaining notes are on the crystal's structure and ground state.", "Without spin–orbit coupling, a narrow gap in r²SCAN of a compound of Sb, Te, Hg or Tl can be too wide as well as too narrow."]}, "run_times": {"this_property": ["Our DFT code, r²SCAN single point (20 atoms, 3×3×3 k-mesh): 10 s on 4 vCPUs (AMD EPYC).", "Our DFT code, HSE06 single point with band energies (20 atoms, 32 k-points, bands at 1 k-point): 2.7 min on 16 vCPUs (AMD EPYC).", "Our DFT code, r²SCAN single point with band energies (20 atoms, 32 k-points, bands at 4 k-points): 15 s on 4 vCPUs (AMD EPYC).", "Our DFT code, r²SCAN DFPT Γ-point phonons, permittivity and Born charges with their ground state (20 atoms, 4×4×4 k-mesh, further k-points of its own for the field's response): 4.9 min on 16 vCPUs (AMD EPYC).", "pydefect, finite-size charge corrections, 22 runs: 2 to 3 s each on 4 vCPUs, summing to 57 s.", "Our DFT code, HSE06 single point of the perfect supercell for the step to the valence-band top (60 atoms, 1 k-point): 24 s on 16 vCPUs (Intel Xeon).", "Our DFT code, HSE06 single point with band edges for the step to the valence-band top (20 atoms, 64 k-points): 47 s on 16 vCPUs (Intel Xeon).", "Its runs, timed or not, include those on the perfect crystal, and the semilocal search for the defect's structures."]}}